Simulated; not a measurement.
{"formula": "Hf2VFe5B2", "space_group": "P4/mbm", "property": "magnetic ground state among collinear orders", "method": {"name": "r²SCAN", "program": "dft", "known_error": "On metals of V to Ni other than oxides and halides in our tests, it told rightly whether a magnet has a net moment or is an antiferromagnet in 82 of 96, made strong magnets' net moments 14% too large on average, and gave moments to 13 of 22 that have no magnetic order. Its competing phases and elements may have used any of our builds. Put on one zero, their energies agreed within 0.13 meV per atom in nine of ten, but about one magnetic run in fifty ended in another state."}, "notes": ["The moments are spins alone, and a site's is that within a sphere whose radius is about 0.4 of its atom's shortest bond.", "A label such as Fe2 counts that element's sites, in the structure's order.", "The values with spin–orbit coupling rest on a further run, with no atom moved and the spins started along c. All the others leave it out.", "Moments that are too large can reverse the polarisation's sign, as they do in iron.", "r²SCAN puts the magnetic metals Cr, Fe and Co too low in energy beside many of their compounds, so one that has been made can seem unstable, most of all where that element is among its competing phases.", "In our tests r²SCAN made most magnetic metals' net moments too large, a few by over half. A weak moment can be several times too large, and even a large one may not be real."], "caution": "Some of these results are doubtful; see the notes after them.", "structure": {"cell": {"a": 8.747, "c": 2.916}, "sites": [["Hf", "4g", 0.1757, 0.6757, 0], ["V", "2a", 0, 0, 0], ["Fe", "2c", 0, 0.5, 0.5], ["Fe", "8j", 0.0675, 0.2162, 0.5], ["B", "4g", 0.3792, 0.8792, 0]], "relaxed_in": "r²SCAN", "starting_structure": "a calculated one from the Alexandria database"}, "values": {"magnetic_order": "ferrimagnetic", "kind_of_order_is_decided_in_this_method": false, "net_moment_μB_per_formula_unit": 0.29, "magnetisation_T": 0.03, "site_moments_μB": {"V": -0.14, "Fe2": 0.14}, "spin_polarisation_at_fermi_level_percent": -26, "with_spin_orbit": {"net_spin_moment_μB_per_formula_unit": 0.29}, "without_it_on_the_same_k_points": {"net_spin_moment_μB_per_formula_unit": 0.29}, "list_of_orders": [{"order": "weak moments", "energy_meV_per_magnetic_atom": 0}, {"order": "no moments", "energy_meV_per_magnetic_atom": 0.4}]}, "ground_state": {"method": "r²SCAN", "program": "dft", "energy_above_hull_meV_per_atom": 182}, "notes_on_the_results": {"notes": ["By their coarse meshes of k-points, the list's energies can be several meV off.", "The polarisation is averaged over about 0.1 eV, and is negative since it favours the minority spin.", "The magnetic order is undecided, since the lowest states are too close to rank with confidence. The values are for one of them. Spins are opposed in all of the Fe2–V pairs at 2.46 Å and in none of the Fe2–Fe2 pairs at 2.68 Å. DFT often gives a metal weak moments that the real one lacks, so this one's may not be real.", "This is the lowest state found from 15 collinear starts. The list's distances and energies, per magnetic atom, are from rougher runs with fewer k-points, on the structure relaxed from parallel spins. With the full k-points, and relaxed only where that promised a gain, the best other state whose large spins aren't parallel, which has no moments, lies 0.3 meV per magnetic atom higher. The atoms that count as magnetic here are all of the V and 4/5 of the Fe."]}}